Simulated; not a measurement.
{"formula": "K2WOCl5", "space_group": "I4mm", "property": "magnetic ground state among collinear orders", "method": {"name": "r²SCAN+U+rVV10 (U = 3 eV on W)", "program": "dft", "known_error": "On oxides and halides with a U in our tests, it told rightly whether a magnet has a net moment or is an antiferromagnet in 158 of 184, missed measured ordered moments by 0.3 μB on average, and gave an order to 10 of 11 that really have none. Its competing phases and elements may have used any of our builds. Put on one zero, their energies agreed within 0.13 meV per atom in nine of ten, but about one magnetic run in fifty ended in another state."}, "notes": ["The moments are spins alone, and a site's is that within a sphere whose radius is about 0.4 of its atom's shortest bond. That holds only a third to three quarters of a 4d or 5d ion's spin.", "The values with spin–orbit coupling rest on a further run, with no atom moved and the spins started along c. All the others leave it out.", "The magnetic orders were compared without spin–orbit coupling, which is strong on W, and can change which is lowest.", "A U can give moments to a compound with one d electron that really has none, as it does the metal SrVO₃, and VO₂, whose ions really pair."], "caution": "Some of these results are doubtful; see the notes after them.", "values": {"magnetic_order": "antiferromagnetic", "kind_of_order_is_decided_in_this_method": true, "net_moment_μB_per_formula_unit": 0.0, "site_moments_μB": {"W": [0.33, -0.33], "O": [0.07, -0.07]}, "with_spin_orbit": {"sizes_of_spin_moments_μB": {"W": 0.32}}, "without_it_on_the_same_k_points": {"sizes_of_spin_moments_μB": {"W": 0.33}}, "list_of_orders": [{"order": "the ground state's order (spins opposed in half of the W–W pairs at 6.75 Å and all at 6.93 Å)", "energy_meV_per_magnetic_atom": -4.5}, {"order": "spins opposed in half of the W–W pairs at 6.75 Å and half at 6.93 Å", "energy_meV_per_magnetic_atom": -2.3}, {"order": "parallel spins", "energy_meV_per_magnetic_atom": 0}, {"order": "spins opposed in all of the W–W pairs at 6.75 Å and none at 6.93 Å", "energy_meV_per_magnetic_atom": 0.0}]}, "structure": {"cell": {"a": 6.925, "c": 9.291}, "sites": [["K", "4b", 0, 0.5, 0], ["W", "2a", 0, 0, 0.2273], ["O", "2a", 0, 0, 0.0436], ["Cl", "2a", 0, 0, 0.4976], ["Cl", "8c", 0.2442, 0.2442, 0.2522]], "relaxed_in": "r²SCAN+U+rVV10 (U = 3 eV on W)", "starting_structure": "a calculated one from the Alexandria database"}, "ground_state": {"method": "r²SCAN+U+rVV10", "program": "dft", "energy_above_hull_meV_per_atom": 0}, "notes_on_the_results": {"notes": ["By their coarse meshes of k-points, the list's energies can be several meV off.", "Spins are opposed in half of the W–W pairs at 6.75 Å and in all at 6.93 Å. The spins form alternating (110) layers, 4.9 Å apart. With its spins parallel, the net moment is 1.00 μB per formula unit, which counts the spin outside the spheres too.", "This is the lowest state found from five collinear starts. The list's distances and energies, per W, are from rougher runs with fewer k-points, on the structure relaxed from parallel spins. With the full k-points, and relaxed only where that promised a gain, this state lies 4.6 meV per W below parallel spins. Relaxing this order promised next to no gain, so its structure is the one to which the parallel start relaxed. The list leaves out the state without moments, which lies at +762.", "The electrons with a U may settle in several states, and this is the lowest that a search found in this cell.", "The gap in r²SCAN+U+rVV10 may be too narrow, but a U on Mo or W can also open a gap in a crystal that is really a metal."]}}